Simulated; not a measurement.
{"formula": "TiGeSi", "space_group": "C2/c", "property": "lattice thermal conductivity", "of": {"temperature_K": 600}, "method": {"name": "the phonons' Boltzmann equation with three-phonon, four-phonon and isotope scattering but none by electrons, and wave-like tunnelling between branches, on forces from r²SCAN", "program": "The DFT code, phono3py 4.13 and FourPhonon 1.3, with our own scripts for the force constants", "known_error": "In our test on six metals, against the lattice's part in published calculations that have the electrons' scattering, three came within 15% and three were about 2 to 4 times too high, and four carbides and nitrides that we checked for their high values were 4 to 9 times too high."}, "notes": ["The conductivity is the ordered model's. Scattering by disorder is left out, so the disordered alloy's may be several times lower, above all where it mixes unlike masses.", "The conductivity is a mean over directions, for the perfect lattice as it is at 0 K, whether or not that survives to this temperature.", "The force constants were fitted to the forces in 244 randomly displaced supercells, without the long-range forces of Born charges, which need a gap.", "In r²SCAN the crystal has no gap, or one of under 0.1 eV. Heat that electrons carry, which is most of a good metal's, is left out, and so is their scattering of phonons. In our test, InAs, InSb and black phosphorus, whose calculated gaps are under 0.1 eV, came within 13% of their measured conductivities. Cu, TiC and θ-TaN came within 15% of the lattice's part in published calculations that have that scattering, but W was 4 times as high. Al was about 2 to 3.5 times as high as published even without it. TiN, HfN, TaC and NbC, which were checked for their high values, were 4 to 9 times as high as published lattice parts.", "The strongest bonds set the cubic forces' share, which says little of a loosely held atom.", "The carriers' medians are weighted by the heat that each mode carries, and that of the free path needn't be the product of the other two. These medians follow whichever modes still carry the heat, so more scattering can raise them.", "Branches are counted from the lowest at each wavevector.", "The phonons' mesh has 2,002 wavevectors, and a listed mode's share of the heat is that of all its equivalent wavevectors together. The modes nearest Γ also stand for the longer waves that the mesh misses, so their shares, and those of the lowest frequencies, depend on the mesh.", "Tunnelling between branches is in the conductivity, and is left out of the shares of the heat and of the medians. Tunnelling isn't calculated again for any figure in grains, with one isotope or without four-phonon scattering.", "The grains' walls are taken to scatter every phonon.", "The heat capacity and the diffusivity too are the vibrations' alone.", "The supercells' electrons are smeared by 0.2 eV, which weakens any anomaly that comes from the Fermi surface.", "Wavevectors q are in the reciprocal axes of the conventional cell."], "structure": {"cell": {"a": 4.901, "b": 8.438, "c": 4.963, "beta": 119.43}, "sites": [["Ti", "4e", 0, 0.1237, 0.25], ["Ge", "4e", 0, 0.7927, 0.25], ["Si", "4e", 0, 0.4634, 0.25]], "relaxed_in": "r²SCAN", "starting_structure": "an ordered model of a disordered alloy, made by putting other elements into a structure from the Materials Project or the Crystallography Open Database and relaxing it with the learned potential PET-OMat"}, "values": {"conductivity_W_per_m_K": 5.6, "conductivity_by_axis_W_per_m_K": {"a": 4.7, "b": 4.1, "c": 6.8}, "principal_conductivities_W_per_m_K": [4.1, 4.7, 8.0], "isotopically_pure_conductivity_W_per_m_K": 5.7, "conductivity_in_100_nm_grains_W_per_m_K": 4.1, "lattice_thermal_diffusivity_mm2_per_s": 2.1, "isochoric_heat_capacity_MJ_per_m3_K": 2.7, "heat_carriers": {"median_free_path_nm": 15, "median_speed_km_per_s": 3.4, "median_lifetime_ps": 4.0, "percent_of_heat_capacity_that_carries_half_the_heat": 1.1}, "frequency_below_which_heat_is_carried_cm-1": {"50%": 88, "90%": 242}, "percent_of_heat_by_frequency_cm-1": {"0 to 50": 26, "50 to 100": 29, "100 to 150": 14, "150 to 200": 11, "200 to 250": 12, "250 to 300": 4, "over 300": 4}, "percent_of_heat_by_branch": {"1": 26, "2": 19, "3": 23, "4": 3, "5": 3, "6": 4, "7 to 18": 22}, "modes_that_carry_the_most_heat": [{"branch": 1, "at": "q = (0, 1/7, 0)", "equivalent_wavevectors": 2, "frequency_cm-1": 20, "speed_km_per_s": 3.5, "lifetime_ps": 220, "percent_of_heat": 4.2}, {"branch": 1, "at": "q = (0, 0, 1/11)", "equivalent_wavevectors": 2, "frequency_cm-1": 25, "speed_km_per_s": 3.5, "lifetime_ps": 140, "percent_of_heat": 2.8}, {"branch": 3, "at": "q = (0, 1/7, 1/11)", "equivalent_wavevectors": 4, "frequency_cm-1": 61, "speed_km_per_s": 6.9, "lifetime_ps": 18, "percent_of_heat": 2.4}, {"branch": 3, "at": "q = (1/13, 0, 0)", "equivalent_wavevectors": 2, "frequency_cm-1": 42, "speed_km_per_s": 6.7, "lifetime_ps": 29, "percent_of_heat": 2.0}, {"branch": 3, "at": "q = (1/13, 0, −1/11)", "equivalent_wavevectors": 2, "frequency_cm-1": 48, "speed_km_per_s": 7.1, "lifetime_ps": 19, "percent_of_heat": 1.6}, {"branch": 3, "at": "q = (0, 0, 1/11)", "equivalent_wavevectors": 2, "frequency_cm-1": 55, "speed_km_per_s": 7.6, "lifetime_ps": 15, "percent_of_heat": 1.5}, {"branch": 3, "at": "q = (1/13, 1/7, −1/11)", "equivalent_wavevectors": 4, "frequency_cm-1": 57, "speed_km_per_s": 6.4, "lifetime_ps": 13, "percent_of_heat": 1.4}, {"branch": 3, "at": "q = (1/13, 1/7, 0)", "equivalent_wavevectors": 4, "frequency_cm-1": 53, "speed_km_per_s": 6.2, "lifetime_ps": 13, "percent_of_heat": 1.3}], "heat_capacity_weighted_anharmonic_linewidth_percent_of_frequency": 1.7, "cubic_forces_at_classical_thermal_displacements_percent_of_harmonic": 21, "four_phonon_percent_of_heat_carrying_phonons_scattering": 11, "tunnelling_percent_of_conductivity": 3}, "ground_state": {"method": "r²SCAN", "program": "dft", "energy_above_hull_meV_per_atom": 96, "magnetic_order": "none"}, "notes_on_the_results": {"notes": ["The direction of the lowest principal value lies along b.", "The conductivity would be 14% higher without four-phonon scattering, and 1% lower in the relaxation-time approximation.", "Our own correction for the longest sound waves, which phono3py's mesh samples poorly, gives 12% of the conductivity.", "A separate calculation of its harmonic spectrum, by frozen waves, found no imaginary mode at its own wavevectors.", "The remaining notes are on the crystal's structure and ground state.", "Another structure of this formula, one from Alexandria in space group Cmcm, lies 40 meV per atom below the crystal."]}, "run_times": {"this_property": ["Drawing of randomly displaced supercells: 1 s on 4 vCPUs (AMD EPYC).", "r²SCAN single point, 206 runs: from 7 s (18 atoms, 75 k-points) to 36 s (30 atoms, 50 k-points) on 16 vCPUs, summing to 49 min.", "r²SCAN single point, 42 runs (18 atoms): from 16 s (50 k-points) to 47 s (60 k-points) on 4 vCPUs, summing to 16 min.", "phono3py and FourPhonon, phonon Boltzmann transport with three-phonon scattering and randomly sampled four-phonon processes, after a fit of force constants to given forces (6 atoms, 2,002 three-phonon q-points): 6.0 min on 16 vCPUs (AMD EPYC).", "Together these used 16 vCPU-hours."]}}